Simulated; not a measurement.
{"formula": "CsNpTeSe", "space_group": "R3m", "property": "electric field gradients and quadrupole couplings", "method": {"name": "r²SCAN+rVV10", "program": "dft", "known_error": "In our tests on 74 crystals, none a known magnet or with a U, 83 quadrupole couplings lay typically 10% from the measured ones, but small ones can be far off, and in four salts with nearly degenerate d orbitals Fe's Mössbauer splittings were mostly 1.6 to 3 times too large."}, "notes": ["The gradients are for atoms at rest. Vzz is the tensor's principal value of largest size. A coupling is the size of eQVzz/h, for the isotope's tabulated quadrupole moment Q (Stone, IAEA, INDC(NDS)-0833, 2021).", "Spin–orbit coupling is left out, which can move the gradients at and beside Np and Te. In our tests it moved some heavy elements' by next to nothing, and Bi's in Bi₂Se₃ by over half.", "The remaining notes are on the crystal's structure and ground state.", "A partly filled 5f shell has several states in r²SCAN, and a calculation can end in one that is up to 0.1 eV per atom above the lowest, with another gap and another ranking of the magnetic orders.", "The ground state's moments on neptunium are the spins alone, without the orbital moments that spin–orbit coupling brings. The real moments on neptunium, and their order, may be quite different, or they may vanish.", "r²SCAN puts the filled 5f levels of neptunium too high and the empty ones too low, so the real gap may be much wider than r²SCAN's.", "With spin–orbit coupling a gap in r²SCAN+rVV10 is usually too narrow, so it needn't be nearer the real one than the gap without.", "r²SCAN+rVV10 can choose the wrong magnetic order, or give one to a crystal that really has none."], "values": {"sites": {"Cs": {"Vzz_1e21_V_per_m2": -10.9, "asymmetry": 0.01, "Vzz_axis": "along c", "isotope": "133Cs", "quadrupole_coupling_size_MHz": 0.907, "highest_NQR_line_MHz": 0.194}, "Np": {"Vzz_1e21_V_per_m2": null}, "Te": {"Vzz_1e21_V_per_m2": 2.47, "asymmetry": 0.43}, "Se": {"Vzz_1e21_V_per_m2": 0.42, "asymmetry": 0.39}}}, "structure": {"cell": {"a": 4.458, "c": 26.112}, "sites": [["Cs", "3a", 0, 0, 0], ["Np", "3a", 0, 0, 0.1596], ["Te", "3a", 0, 0, 0.5633], ["Se", "3a", 0, 0, 0.7684]], "relaxed_in": "r²SCAN+rVV10", "starting_structure": "a calculated one from the Alexandria database"}, "ground_state": {"method": "r²SCAN+rVV10", "program": "dft", "energy_above_hull_meV_per_atom": 7, "magnetic_order": "antiferromagnetic"}, "notes_on_the_results": {"notes": ["In 10²¹ V/m², Vzz comes out as +10.2 (asymmetry 0.05) at Np. That isn't given as a value, since the f shell may be partly filled, and this calculation can't be relied on for which of its orbitals are filled.", "Among the atoms of Cs, Vzz lies along 2 different directions.", "The gradients are those of the magnetic state, whose order, uneven filling of the orbitals or slight distortion can give a site a gradient or an asymmetry that the structure's symmetry forbids. Where it makes a site's atoms differ, the largest is given. Vzz runs from +9.8 to +10.2 at Np, from +2.25 to +2.47 at Te and from +0.40 to +0.42 at Se. An NQR line leaves out the hyperfine field of that order, which would split it."]}, "run_times": {"this_property": ["r²SCAN+rVV10 single point with electric field gradients (16 atoms, 80 k-points, spin-polarised): 9.1 min on 16 vCPUs (Intel Xeon)."]}}